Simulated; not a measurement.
{"title": "The residual resistivity of NiSi (MnP type) with vacancies on sites of Si, 3.1 for each 100 of all its sites, which is 6% of its Si sites", "composition, at.%": {"Ni": 51.6, "Si": 48.4}, "the perfect crystal": "NiSi (MnP type), Pnma (62)", "series": ["The residual resistivity of NiSi (MnP type) with vacancies on sites of Si", "The residual resistivity of NiSi (MnP type) with defects, about 3 for each 100 of all the crystal's sites", "The residual resistivity of silicides with vacancies on sites of Si, about 3 for each 100 of all the crystal's sites"], "method": "The Kubo–Greenwood formula, summed by our own script on the levels and velocities of plane-wave PAW DFT in VASP 6.6.1, in r²SCAN, PBEsol and LDA, all on structures that PBEsol relaxed at 400 eV on 2×2×2 k-points. Each method has one self-consistent run on each cell, on 8 other inequivalent k-points, at 400 eV, with a Gaussian smearing of 0.1 eV and the PBE PAW datasets Si and Ni. These cells have no spin, since PBEsol, begun with parallel moments, had kept none over 0.15 μB by the end of its relaxation, though its iterations can lose weak ones. A periodic cell conducts perfectly by itself, so each one's conductivity, as a mean over directions, was summed with an added scattering rate η of 0.1 to 0.5 eV (a Lorentzian's half width), and fitted to 1/(ρ + aη) + cη. The result is the cells' mean ρ, and the extrapolation is our own. The atoms are at rest, so it leaves out phonons, as well as grain boundaries, surfaces, spin–orbit coupling and localisation beyond the cell.", "structures found by": "Three supercells of different shapes each had 96 Ni and 96 Si sites. In each, 6 random Si atoms were taken out. Each cell was shaken and relaxed on the learned potential PET-MAD, and PBEsol then relaxed its atoms and its cell. The disorder is frozen in, and wasn't annealed. We didn't calculate whether the crystal would hold so much, or would hold it in this form, so a real film may instead have other defects, clusters or a second phase.", "our tests": "We compared about 680 of our results with about 3 defects for each 100 sites, in PBEsol, with the dilute limit by another method and program, which they needn't match exactly. In hosts with ample carriers, about 530 defects with no spin gave a median of 0.99 times that limit, with four fifths between 0.78 and 1.22 times, and all between 0.3 and 2.5. Another 70 weak scatterers, whose limit is under 5 µΩ·cm, gave 0.8 to 2.3 times, and 34 that were run with spin 0.2 to 1.9. In semimetals and other hosts with few carriers, 46 gave 0.1 to 3.3 times. That leaves out the cases that we call unresolved and ten whose guests lay in another place, and no larger amount was compared. The functionals share these errors, so their spread is no bound on them.", "lab check": "This method narrowly passed its lab check on crystals. r²SCAN (or PBEsol, for three with moments) was off by a factor of 1.32 on average, where our limit for passing is 1.35, against the measured residual resistivities of 21 crystals with 2 to 26% of vacancies or solutes. It gave 0.6 to 1.3 times the measured value, but 3.5 times for one nitride whose perfect crystal is unstable. It put in the right order all ten pairs that differ only in amount, and whose measured values differ by over 20%. None had interstitials or exchanged atoms, and none was of NiAl, TiN, Ru, Mo, Rh or Ir.", "doubts": ["Some of these results are doubtful; see the notes after them."], "results": {"r²SCAN": {"the residual resistivity, in µΩ·cm": 37.9, "the same from each cell alone, µΩ·cm": [37.9, 43.8, 32.1], "the same from η of 0.2 to 0.6 eV, µΩ·cm": 43.1, "the same for the perfect crystal, which should give zero, µΩ·cm": 0.9, "states at the Fermi level, per eV and atom": 0.26, "the perfect crystal's states there": 0.26}, "PBEsol": {"the residual resistivity, in µΩ·cm": 35.9, "the same from each cell alone, µΩ·cm": [36.0, 41.2, 30.5], "the same from η of 0.2 to 0.6 eV, µΩ·cm": 41.0, "the same for the perfect crystal, which should give zero, µΩ·cm": 1.0, "states at the Fermi level, per eV and atom": 0.27, "the perfect crystal's states there": 0.27}, "LDA": {"the residual resistivity, in µΩ·cm": 35.7, "the same from each cell alone, µΩ·cm": [35.9, 40.8, 30.5], "the same from η of 0.2 to 0.6 eV, µΩ·cm": 40.8, "the same for the perfect crystal, which should give zero, µΩ·cm": 0.9, "states at the Fermi level, per eV and atom": 0.27, "the perfect crystal's states there": 0.27}}, "the methods' range, as % of their mean": 6, "the resistivity over the number of defects for each 100 of all the sites, µΩ·cm": {"r²SCAN": 12, "PBEsol": 11, "LDA": 11}, "each element's rough share of the states at the Fermi level within the atoms' spheres, in r²SCAN, %": {"Ni": 83, "Si": 17}, "the relaxed cells, in PBEsol": {"density, g/cm³": 6.08, "the perfect crystal's density, g/cm³": 6.09, "swelling over the perfect crystal with as many sites, % by volume (unsure by 0.5 points or more)": -1.9, "the largest principal strain of any cell against the perfect crystal, at equal volumes, % (unsure by up to 2 points)": 5.7, "rms move of the atoms from their sites, Å": 0.1, "shortest and typical distance from an atom of the first element to the nearest of the second, Å": {"Si–Si": [2.48, 2.59], "Si–Ni": [2.2, 2.26], "Ni–Ni": [2.53, 2.64]}}, "the first cell": {"vectors, Å": [[0.005, 6.236, -11.425], [-10.436, -6.224, -5.701], [-10.447, 6.231, 5.714]], "atoms, Å": [["Si", -14.76, 0.8, -5.3], ["Si", -14.08, 2.38, -2.4], ["Si", -11.43, 2.35, -0.43], ["Si", -12.1, 0.85, -3.23], ["Si", -14.8, 0.79, 0.54], ["Si", -14.04, 8.53, -8.17], ["Si", -11.39, 8.54, -6.11], ["Si", -12.07, 6.99, -8.98], ["Si", -14.75, 3.94, -10.95], ["Si", -14.07, 5.45, -8.22], ["Si", -11.34, 5.43, -6.09], ["Si", -12.06, 3.9, -8.95], ["Si", -14.76, 3.93, -5.32], ["Si", -14.01, 5.41, -2.44], ["Si", -11.39, 5.37, -0.43], ["Si", -12.08, 3.84, -3.2], ["Si", -3.57, -0.8, -2.49], ["Si", -11.38, 11.66, -6.16], ["Si", -12.13, 3.85, 2.4], ["Si", -14.71, 7.02, -5.34], ["Si", -3.57, 2.33, -8.13], ["Si", -11.38, 8.59, -0.45], ["Si", -12.07, 7.0, -3.27], ["Si", -9.45, -2.29, -5.26], ["Si", -8.76, -0.7, -2.4], ["Si", -6.21, 5.48, -11.81], ["Si", -6.9, -2.35, -3.3], ["Si", -9.49, 0.85, -10.98], ["Si", -6.11, 2.32, -6.17], ["Si", -6.95, 0.9, -8.89], ["Si", -9.45, 0.86, -5.33], ["Si", -6.14, 2.31, -0.35], ["Si", -6.94, 0.89, -3.19], ["Si", -9.49, 0.79, 0.38], ["Si", -8.68, 8.43, -8.22], ["Si", -6.19, 8.55, -6.11], ["Si", -9.4, 3.89, -10.98], ["Si", -8.66, 5.47, -8.14], ["Si", -6.24, 5.46, -6.16], ["Si", -6.97, 3.87, -8.99], ["Si", -9.43, 3.82, -5.31], ["Si", -8.74, 5.37, -2.39], ["Si", -6.21, 5.43, -0.44], ["Si", -6.97, 3.77, -3.22], ["Si", -9.44, 3.83, 0.38], ["Si", -8.76, 5.42, 3.32], ["Si", -16.64, 5.45, -11.81], ["Si", -6.9, 3.81, 2.42], ["Si", -9.45, 7.01, -5.19], ["Si", -8.69, 8.69, -2.43], ["Si", -16.68, 2.4, -6.17], ["Si", -6.93, 7.06, -3.3], ["Si", -9.52, 6.98, 0.42], ["Si", -19.23, 2.38, -2.42], ["Si", -16.52, 2.45, -0.34], ["Si", -17.33, 0.79, -3.25], ["Si", -9.49, 10.11, -5.33], ["Si", -18.95, 5.46, -8.3], ["Si", -16.65, 5.49, -6.13], ["Si", -4.26, 0.7, -5.27], ["Si", -3.54, 2.33, -2.44], ["Si", -11.37, -3.88, -6.13], ["Si", -1.64, 0.74, -3.3], ["Si", -4.28, 0.75, 0.49], ["Si", -14.01, 2.31, -13.85], ["Si", -11.36, 2.36, -11.83], ["Si", -12.06, 0.77, -14.68], ["Si", -4.28, 3.9, -11.02], ["Si", -3.6, 5.5, -8.17], ["Si", -11.38, -0.74, -11.81], ["Si", -1.64, 3.91, -8.96], ["Si", -4.27, 3.91, -5.3], ["Si", -14.03, -0.75, -8.14], ["Si", -11.39, -0.72, -6.12], ["Si", -12.1, -2.3, -8.99], ["Si", -14.69, -2.33, -5.27], ["Si", -14.02, -0.77, -2.42], ["Si", -11.37, 5.46, -11.87], ["Si", -12.07, -2.31, -3.26], ["Si", -14.75, 0.8, -11.0], ["Si", -14.07, 2.42, -8.15], ["Si", -11.38, 2.39, -6.13], ["Si", -12.1, 0.88, -8.95], ["Si", -9.44, -5.45, -5.3], ["Si", -8.66, 2.25, -13.92], ["Si", -6.18, 2.3, -11.93], ["Si", -9.48, -2.27, -10.94], ["Si", -8.78, -0.67, -8.12], ["Si", -6.09, -0.86, -6.04], ["Si", -17.37, 3.94, -3.32], ["Ni", -15.65, 0.79, -1.75], ["Ni", -13.13, 2.37, -4.63], ["Ni", -10.44, 2.34, -3.93], ["Ni", -13.1, 0.8, -1.04], ["Ni", -15.67, 6.97, -7.52], ["Ni", -13.1, 2.27, 1.1], ["Ni", -10.46, 2.32, 1.79], ["Ni", -12.99, 6.96, -6.79], ["Ni", -15.71, 3.95, -7.49], ["Ni", -13.05, 5.45, -10.36], ["Ni", -10.42, 5.44, -9.64], ["Ni", -13.02, 3.95, -6.78], ["Ni", -15.7, 3.94, -1.85], ["Ni", -13.08, 5.42, -4.61], ["Ni", -10.44, 5.38, -3.91], ["Ni", -13.09, 3.88, -1.04], ["Ni", -5.2, 3.93, -13.21], ["Ni", -13.07, 5.44, 1.09], ["Ni", -10.44, 5.38, 1.78], ["Ni", -13.02, 10.1, -6.8], ["Ni", -5.16, 0.72, -7.49], ["Ni", -13.09, 8.57, -4.62], ["Ni", -10.45, 8.61, -3.9], ["Ni", -13.01, 6.97, -1.07], ["Ni", -10.34, 3.89, -13.2], ["Ni", -7.86, -0.71, -4.6], ["Ni", -5.34, -0.73, -3.88], ["Ni", -7.79, 3.89, -12.54], ["Ni", -10.41, 0.82, -7.46], ["Ni", -7.8, 2.31, -10.4], ["Ni", -5.25, 2.33, -9.67], ["Ni", -7.69, 0.74, -6.75], ["Ni", -10.4, 0.81, -1.75], ["Ni", -7.79, 2.31, -4.71], ["Ni", -5.23, 2.33, -3.95], ["Ni", -7.75, 0.84, -1.05], ["Ni", -10.37, 6.99, -7.46], ["Ni", -7.89, 2.28, 1.07], ["Ni", -5.25, 2.35, 1.77], ["Ni", -7.83, 7.03, -6.71], ["Ni", -10.34, 3.94, -7.47], ["Ni", -7.89, 5.52, -10.32], ["Ni", -5.31, 5.41, -9.66], ["Ni", -7.74, 3.83, -6.81], ["Ni", -10.35, 3.83, -1.76], ["Ni", -7.86, 5.4, -4.58], ["Ni", -5.3, 5.42, -3.94], ["Ni", -7.73, 3.81, -1.07], ["Ni", -10.39, 10.05, -7.51], ["Ni", -7.87, 5.45, 1.11], ["Ni", -15.72, -0.79, -3.93], ["Ni", -7.79, 10.04, -6.82], ["Ni", -10.37, 7.01, -1.77], ["Ni", -7.89, 8.66, -4.6], ["Ni", -15.74, 2.36, -9.65], ["Ni", -7.82, 7.01, -1.07], ["Ni", -10.4, 7.01, 3.92], ["Ni", -18.34, 2.31, -4.62], ["Ni", -15.74, 2.36, -3.96], ["Ni", -18.19, 0.85, -1.08], ["Ni", -10.35, 10.22, -1.76], ["Ni", -18.38, 5.42, -10.43], ["Ni", -15.85, 5.42, -9.65], ["Ni", -18.29, 3.99, -6.71], ["Ni", -5.16, 0.79, -1.75], ["Ni", -2.63, 2.33, -4.65], ["Ni", -10.48, -3.88, -9.64], ["Ni", -2.58, 0.75, -1.08], ["Ni", -5.25, 7.01, -7.49], ["Ni", -13.05, -3.9, -4.62], ["Ni", -10.45, -3.9, -3.93], ["Ni", -13.0, 0.8, -12.48], ["Ni", -5.2, 3.93, -7.51], ["Ni", -2.61, 5.44, -10.35], ["Ni", -10.43, -0.78, -15.36], ["Ni", -2.57, 3.94, -6.79], ["Ni", -5.19, 3.86, -1.78], ["Ni", -13.1, -0.71, -10.32], ["Ni", -10.49, -0.7, -9.61], ["Ni", -13.01, -2.31, -6.78], ["Ni", -15.63, 3.89, -13.19], ["Ni", -13.09, -0.72, -4.61], ["Ni", -10.46, -0.69, -3.92], ["Ni", -13.03, 3.89, -12.49], ["Ni", -15.67, 0.8, -7.49], ["Ni", -13.11, 2.38, -10.35], ["Ni", -10.44, 2.38, -9.64], ["Ni", -13.05, 0.84, -6.78], ["Ni", -10.34, 0.75, -13.2], ["Ni", -7.88, -3.89, -4.67], ["Ni", -15.73, 2.41, 1.8], ["Ni", -7.83, 0.74, -12.48], ["Ni", -10.4, -2.28, -7.48], ["Ni", -7.87, -0.66, -10.31], ["Ni", -15.72, 5.52, -3.95], ["Ni", -7.79, -2.28, -6.81]]}, "notes_on_the_results": {"doubts": ["A cell changed its shape by 6%, which a film's surroundings might not allow."]}, "run_times": ["relaxations with the learned potential PET-MAD, and not DFT, 4 runs (186 to 192 atoms): 35 to 1,393 s each on 4 vCPUs (AMD EPYC).", "PBEsol test for moments, in VASP, 4 runs (186 to 192 atoms): 892 to 1,567 s each on 32 vCPUs (AMD EPYC).", "PBEsol relaxation, in VASP, 6 runs (186 to 192 atoms): 436 to 4,142 s each on 32 vCPUs (AMD EPYC, Intel Xeon).", "r²SCAN single point with optical matrix elements, in VASP, 6 runs (186 to 192 atoms): 1,381 to 2,102 s each on 32 vCPUs (AMD EPYC, Intel Xeon).", "PBEsol single point with optical matrix elements, in VASP, 6 runs (186 to 192 atoms): 975 to 1,924 s each on 32 vCPUs (AMD EPYC, Intel Xeon).", "LDA single point with optical matrix elements, in VASP, 6 runs (186 to 192 atoms): 884 to 1,866 s each on 32 vCPUs (AMD EPYC, Intel Xeon)."]}